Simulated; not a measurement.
{"formula": "Au2HfBr6", "space_group": "C2/c", "property": "relaxed structure and formation energy", "method": {"name": "r²SCAN+rVV10", "program": "our DFT code", "known_error": "On crystals of molecules or chains in our tests, it missed measured formation enthalpies by 0.07 eV per atom and volumes by 3% on average. Its competing phases and elements may have used any of our builds. Put on one zero, their energies agreed within 0.13 meV per atom in nine of ten, but about one magnetic run in fifty ended in another state."}, "notes": ["The values with spin–orbit coupling rest on a further run, with no atom moved. All the others leave it out. In our tests on six compounds, our DFT code and VASP differed by 0.01 eV per atom on average in the coupling's effect on the formation energy.", "The hull is built from a list of measured and predicted phases of these elements, in the same method. Most of those were relaxed by a learned potential and then loosely by DFT, which in a few left the potential's cell as it was.", "In our tests the cohesive energies of 22 transition metals missed by 0.4 eV per atom on average, and a compound carries its elements' errors in proportion.", "A label such as Br1 counts that element's sites, in the structure's order.", "The formation energy is relative to fcc Au, hcp Hf and solid Br₂.", "Our list of phases has no other structure of this formula, so none was compared.", "In our tests on compounds of Rh, Ir, Pd, Pt or Au with oxygen or a halogen, the gap in r²SCAN+rVV10 was typically 30 to 50% narrower than HSE06's, which may itself be too wide.", "With spin–orbit coupling a gap in r²SCAN+rVV10 is usually too narrow, so it needn't be nearer the real one than the gap without."], "caution": "Some of these results are doubtful; see the notes after them.", "structure": {"cell": {"a": 13.046, "b": 13.26, "c": 6.392, "beta": 94.43}, "sites": [["Au", "8f", 0.1127, 0.0018, 0.3315], ["Hf", "4e", 0, 0.4056, 0.25], ["Br", "8f", 0.1143, 0.4353, 0.6006], ["Br", "8f", 0.1217, 0.2862, 0.1074], ["Br", "8f", 0.1234, 0.1384, 0.5874]], "relaxed_in": "r²SCAN+rVV10", "before_relaxation": {"source": "a calculated one from the Alexandria database", "space_group": "C2/c", "cell": {"a": 14.444, "b": 15.465, "c": 6.513, "beta": 96.83}, "sites": [["Au", "8f", 0.1077, 0.0003, 0.2894], ["Hf", "4e", 0, 0.4171, 0.25], ["Br", "8f", 0.1036, 0.4453, 0.6054], ["Br", "8f", 0.1122, 0.313, 0.13], ["Br", "8f", 0.1162, 0.119, 0.5426]]}}, "values": {"formation_energy_eV_per_atom": -0.879, "energy_above_hull_meV_per_atom": 44, "cohesive_energy_eV_per_atom": 3.46, "band_gap_eV": 2.12, "gap_is_direct": false, "least_direct_gap_eV": 2.28, "density_g_per_cm3": 6.34, "volume_Å3_per_atom": 30.62, "magnetic_order": "none", "formation_energy_with_spin_orbit_eV_per_atom": -0.861, "band_gap_with_spin_orbit_eV": 2.01, "least_direct_gap_with_spin_orbit_eV": 2.16, "dimensions_of_bonding": 1, "is_polar": false, "nearest_neighbours_Å": {"Au–Br": 2.44, "Hf–Br": 2.47}, "neighbours": {"Au": "2 Br at 2.44 Å (173° apart) and 1 Au at 3.04 Å [2 more Br at 3.65 to 3.67 Å]", "Hf": "6 Br (2 at 2.47, 2 at 2.62 and 2 at 2.79 Å) [HfBr₆ octahedron, uneven bonds, angles 82 to 100°]", "Br1": "2 Hf at 2.62 and 2.79 Å (97° apart)", "Br2": "1 Hf at 2.47 Å", "Br3": "2 Au at 2.44 Å (82° apart)"}, "lowest_mixture_of_other_formulas": [{"formula": "HfBr4", "space_group": "P2/c", "share_of_atoms": 0.556, "formation_energy_eV_per_atom": -1.57, "structure_is_by_analogy": true}, {"formula": "AuBr3", "space_group": "P2_1/c", "share_of_atoms": 0.296, "formation_energy_eV_per_atom": -0.172, "structure_is_from": "the Materials Project"}, {"formula": "Au", "share_of_atoms": 0.148}], "energy_above_that_mixture_meV_per_atom": 44}, "notes_on_the_results": {"notes": ["DFT reaches this structure both by itself and after a learned potential has taken the relaxation's first steps. No distortion of lower symmetry was looked for, except any that an order of spins or orbitals brings, so the crystal may be unstable against one.", "The crystal's relaxation moved far from the starting structure.", "Through its 6 Br, Hf shares edges with 2 Hf. That count leaves out Au.", "The strongest bonds, judged by their lengths, form chains, and the shortest contact between those is Br–Br at 3.64 Å.", "No moments survive from a start with parallel spins.", "The band gap is indirect, from a point near k = (0, 0.56, 0) to the zone-boundary point k = (0.5, 0.5, −0.5). The least direct gap lies at Γ. Here k is in the reciprocal axes of the conventional cell."]}, "run_times": {"relaxation_and_ground_state": ["The learned potential PET-MAD, first guess at the structure, which DFT may not use (18 atoms): 16 s on 4 vCPUs (Intel Xeon).", "Our DFT code, r²SCAN+rVV10 single point, 2 runs (18 atoms, 16 k-points, spin-polarised): 15 to 16 s each on 16 vCPUs (Intel Xeon).", "Our DFT code, r²SCAN+rVV10 single point (18 atoms, 12 k-points): 19 s on 4 vCPUs (Intel Xeon).", "Our DFT code, r²SCAN+rVV10 relaxation, 5 runs (18 atoms): from 9 s (24 k-points, 2 steps) to 22 s (12 k-points, 6 steps) on 16 vCPUs, summing to 74 s.", "Our DFT code, r²SCAN+rVV10 single point with band energies, 3 runs (18 atoms, 24 k-points): from 10 s (bands at 10 k-points) to 23 s (bands at 47 k-points) on 16 vCPUs (Intel Xeon), summing to 55 s.", "Our DFT code, r²SCAN+rVV10+SOC single point with band energies, 2 runs (18 atoms, 12 k-points): 24 s (bands at 10 k-points) and 24 s (with a search for the band edges over many further k-points) on 16 vCPUs (Intel Xeon).", "Together these used 58 vCPU-minutes."]}}